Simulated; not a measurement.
{"formula": "BaMg2In2", "space_group": "I4/mmm", "property": "relaxed structure and formation energy", "method": {"name": "r²SCAN", "program": "dft", "known_error": "On alloys and other crystals with few anions or none in our tests, it missed measured formation enthalpies by 0.05 eV per atom and volumes by 1.5% on average. Its competing phases and elements may have used one too. Put on one zero, their energies agreed within 0.13 meV per atom in nine of ten, but about one magnetic run in fifty ended in another state."}, "notes": ["A learned potential took the relaxation's first steps, and DFT finished it. No distortion of lower symmetry was looked for, except any that an order of spins or orbitals brings, so the crystal may be unstable against one.", "The hull is built from a list of measured and predicted phases of these elements, in the same method. Most of those were relaxed by a learned potential and then loosely by DFT, which in a few left the potential's cell as it was.", "The states at the Fermi level are averaged over about 0.1 eV.", "The formation energy is relative to bcc Ba, hcp Mg and tetragonal In.", "Our list of phases has no other structure of this formula, so none was compared.", "The relaxed crystal is itself among the listed phases, one from the Materials Project."], "values": {"formation_energy_eV_per_atom": -0.422, "energy_above_hull_meV_per_atom": 0, "cohesive_energy_eV_per_atom": 2.47, "band_gap_eV": 0.0, "states_at_fermi_level_per_eV_per_atom": 0.44, "unenhanced_sommerfeld_coefficient_mJ_per_K2_per_mol_of_atoms": 1.03, "density_g_per_cm3": 4.62, "volume_Å3_per_atom": 29.9, "magnetic_order": "none", "dimensions_of_bonding": 3, "is_polar": false, "nearest_neighbours_Å": {"In–In": 2.88, "Mg–In": 2.96, "Ba–In": 3.76}, "neighbours": {"Ba": "8 In at 3.76 Å and 8 Mg at 3.96 Å", "Mg": "4 In at 2.96 Å, 4 Mg at 3.47 Å and 4 Ba at 3.96 Å [distorted cuboctahedron]", "In": "1 In at 2.88 Å, 4 Mg at 2.96 Å and 4 Ba at 3.76 Å"}, "lowest_mixture_of_other_formulas": [{"formula": "BaMg3In2", "space_group": "C2/m", "share_of_atoms": 0.8, "formation_energy_eV_per_atom": -0.335, "structure_is_from": "Alexandria"}, {"formula": "BaIn2", "space_group": "Imma", "share_of_atoms": 0.2, "formation_energy_eV_per_atom": -0.655, "structure_is_from": "the Materials Project"}], "energy_above_that_mixture_meV_per_atom": -22}, "structure": {"cell": {"a": 4.907, "c": 12.418}, "sites": [["Ba", "2a", 0, 0, 0], ["Mg", "4d", 0, 0.5, 0.25], ["In", "4e", 0, 0, 0.384]], "relaxed_in": "r²SCAN", "before_relaxation": {"source": "a calculated one from the Materials Project", "space_group": "I4/mmm", "cell": {"a": 4.907, "c": 12.44}, "sites": [["Ba", "2a", 0, 0, 0], ["Mg", "4d", 0, 0.5, 0.25], ["In", "4e", 0, 0, 0.3845]]}}, "notes_on_the_results": {"notes": ["No moments survive from a start with parallel spins."]}, "run_times": {"relaxation_and_ground_state": ["The learned potential PET-MAD, first guess at the structure, which DFT may not use (5 atoms): 9 s on 4 vCPUs (Intel Xeon).", "r²SCAN single point, 4 runs (5 atoms): from 4 s (200 k-points, light settings) to 11 s (75 k-points, spin-polarised) on 4 vCPUs (Intel Xeon), summing to 32 s.", "r²SCAN relaxation (5 atoms, 243 k-points, 4 steps): 8 s on 4 vCPUs (Intel Xeon Gold 6455B).", "r²SCAN single point with band energies (5 atoms, 288 k-points, bands at 153 k-points): 7 s on 4 vCPUs (AMD EPYC).", "Together these used 3.7 vCPU-minutes."]}}